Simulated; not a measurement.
{"formula": "FeBr2", "space_group": "C2/m", "property": "relaxed structure and formation energy", "method": {"name": "r²SCAN+U+rVV10 (U = 2.5 eV on Fe)", "program": "dft", "known_error": "On oxides and halides with a U in our tests, it missed measured formation enthalpies by 0.03 eV per atom and volumes by 2% on average. Its competing phases and elements may have used one too. Put on one zero, their energies agreed within 0.13 meV per atom in nine of ten, but about one magnetic run in fifty ended in another state."}, "notes": ["The hull is built from a list of measured and predicted phases of these elements, in the same method. Most of those were relaxed by a learned potential and then loosely by DFT, which in a few left the potential's cell as it was.", "The energies of the metals with a U, and of O₂, F₂ and Cl₂, each have a shift that is fitted to measured formation enthalpies.", "The formation energy is relative to Fe's fitted energy and solid Br₂.", "Its gap is called direct or indirect in the zone of the magnetic cell, which is twice as large as the crystal's primitive cell and folds its bands.", "In our tests on five chlorides and bromides, the gap in r²SCAN with a U was up to 1.5 eV too narrow.", "r²SCAN+U+rVV10 can choose the wrong magnetic order, or give one to a crystal that really has none.", "With a U, an order of the d orbitals can distort a crystal far more than it really does."], "caution": "Some of these results are doubtful; see the notes after them.", "structure": {"cell": {"a": 6.598, "b": 3.729, "c": 6.219, "beta": 90.11}, "sites": [["Fe", "2a", 0, 0, 0], ["Br", "4i", 0.3339, 0, 0.7597]], "relaxed_in": "r²SCAN+U+rVV10 (U = 2.5 eV on Fe)", "before_relaxation": {"source": "a measured one from the Crystallography Open Database", "space_group": "P-3m1", "cell": {"a": 3.776, "c": 6.227}, "sites": [["Fe", "1a", 0, 0, 0], ["Br", "2d", "1/3", "2/3", 0.2381]]}}, "values": {"formation_energy_eV_per_atom": -0.839, "energy_above_hull_meV_per_atom": 0, "band_gap_eV": 2.56, "gap_is_direct": false, "least_direct_gap_eV": 2.7, "density_g_per_cm3": 4.68, "volume_Å3_per_atom": 25.5, "magnetic_order": "antiferromagnetic", "kind_of_order_is_decided_in_this_method": true, "net_moment_μB_per_formula_unit": 0.0, "dimensions_of_bonding": 2, "is_polar": false, "nearest_neighbours_Å": {"Fe–Br": 2.63}, "neighbours": {"Fe": "6 Br (4 at 2.63 and 2 at 2.66 Å) [FeBr₆ octahedron]", "Br": "3 Fe (2 at 2.63 and 1 at 2.66 Å)"}, "shortest_distances_of_other_pairs_Å": {"Fe–Fe": 3.73}, "lowest_mixture_of_other_formulas": [{"formula": "Fe5Br12", "space_group": "P1", "share_of_atoms": 0.944, "formation_energy_eV_per_atom": -0.673, "structure_is_from": "our own calculations"}, {"formula": "Fe", "share_of_atoms": 0.056}], "energy_above_that_mixture_meV_per_atom": -203}, "measured": ["Measured at an unlisted temperature, in space group P-3m1: a = 3.776 Å and c = 6.227 Å (Zeitschrift für Kristallographie - New Crystal Structures 216, 510, 2001; COD 8101148). The relaxed volume is 0.5% smaller. The relaxed crystal is less symmetric than the measured one: its cell's shape differs by strains of up to 1.1%, and its atoms are displaced by up to 0.01 Å.", "The measured enthalpy of formation is −0.849 eV per atom, at 298 K, from enthalpies of reaction, taken here to be of the form with space group P-3m1 (assessed by Parker and Khodakovskii, Journal of Physical and Chemical Reference Data, 1995). Measured enthalpies take bromine as liquid, and the calculation as solid.", "The measured magnetic order is antiferromagnetic, with ferromagnetic layers stacked antiparallel along c, at low temperature (quoted by Pleimling and Selke, arXiv:cond-mat/9704065, 1997).", "The measured ordered moment of its Fe atoms is 3.9 μB (quoted by McGuire, arXiv:1704.08225, 2017).", "The measured Néel temperature is 14.2 K (quoted by Hadjadj et al., arXiv:2304.11972, 2023).", "The measured heat capacity is 26.58 J/(K·mol of atoms), at 298 K, by low-temperature calorimetry (quoted by Parker and Khodakovskii, Journal of Physical and Chemical Reference Data, 1995).", "The measured standard entropy is 46.89 J/(K·mol of atoms), at 298 K, by low-temperature calorimetry (quoted by Parker and Khodakovskii, Journal of Physical and Chemical Reference Data, 1995).", "A measured enthalpy of formation is usually for about 298 K, and from the elements in their standard states. It includes zero-point motion and the heat that the compound and its elements take up from 0 K, which a calculated formation energy leaves out.", "A real order can be non-collinear, or repeat over a longer distance than any of the few arrangements that are calculated.", "An ordered moment that is measured by neutrons includes the orbital part, and in an antiferromagnet is lowered by zero-point fluctuations of the spins, while a calculated one is the spin within a sphere.", "Measured on FeBr2 (P-3m1): density 4.64 g/cm³ (298 K).", "Measured on FeBr2 (phase not stated): density 4.636 g/cm³ (298 K, hexagonal crystals).", "Measured on FeBr2 (CdI2 type, P-3m1): density 4.64 g/cm³.", "Measured on FeBr2 (P-3m1): formation enthalpy -250 kJ/mol (298 K).", "Measured on FeBr2 (CdI2 type, P-3m1): formation enthalpy -251.1 kJ/mol.", "Measured on FeBr2 (P-3m1): formation enthalpy -251 kJ/mol (298 K).", "Measured on FeBr2 (P-3m1): saturation moment per atom 1.416 μB (in a saturating field, 4.2 K, magnetization above the metamagnetic transition at 3.15 T).", "Measured on FeBr2 (P-3m1): volume 25.63 Å³/atom (293 K, diffraction)."], "notes_on_the_results": {"notes": ["DFT reaches this structure both by itself and after a learned potential has taken the relaxation's first steps. No distortion of lower symmetry was looked for, except any that an order of spins or orbitals brings, so the crystal may be unstable against one.", "In a separate calculation of its elastic constants at 0 K, a strain lowered the structure's energy, so it came out mechanically unstable. These values are for it undistorted.", "The crystal's relaxation began in space group P-3m1 with 3 atoms in the primitive cell, and didn't keep that symmetry.", "The strongest bonds, judged by their lengths, form layers, and the shortest contact between those is Br–Br at 3.89 Å.", "Another structure of this formula, one from the Materials Project in space group P-3m1, is level with the crystal, and has nearly the same volume.", "The lowest calculated mixture of competing phases rests on the fitted energy of Fe, with which that metal's compounds are usually off by 0.1 eV for each of its atoms, and seldom by over 0.3. Alloys and other metal-rich compounds of Fe are left out in r²SCAN+U+rVV10, and one of them might lower the mixture.", "Occupations of the d shells' natural orbitals, out of 1 for each spin, with U = 2.5 eV on Fe: Fe, majority 1.00 × 5 and minority 0.99, 0.15, 0.11, 0.02 × 2.", "The electrons with a U may settle in several states, and this is the lowest that a search found in this cell. The orbitals with a U have less symmetry than the starting structure, and the atoms were free to follow."]}, "run_times": {"relaxation_and_ground_state": ["r²SCAN+U+rVV10 single point, 2 runs (3 atoms, 144 k-points, spin-polarised): 11 to 13 s each on 4 vCPUs (AMD EPYC).", "r²SCAN+U+rVV10 search for the lowest filling of the orbitals, 5 runs (spin-polarised, light settings): from 9 s (6 atoms, 16 k-points) to 47 s (3 atoms, 36 k-points) on 4 vCPUs, summing to 2.1 min.", "r²SCAN+U+rVV10 single point, 29 runs: from 3 s (3 atoms, 120 k-points, light settings) to 14 s (3 atoms, 144 k-points, spin-polarised) on 4 vCPUs, summing to 3.6 min.", "r²SCAN+U+rVV10 relaxation, 5 runs (3 atoms, spin-polarised): from 11 s (120 k-points, 4 steps) to 29 s (144 k-points, 9 steps) on 4 vCPUs, summing to 87 s.", "r²SCAN+U+rVV10 relaxation, 3 runs (spin-polarised): from 5 s (3 atoms, 480 k-points, 2 steps) to 13 s (6 atoms, 240 k-points, 5 steps) on 16 vCPUs (AMD EPYC), summing to 26 s.", "r²SCAN+U+rVV10 single point with band energies, 3 runs (6 atoms, 240 k-points, spin-polarised): from 5 s (bands at 11 k-points) to 11 s (bands at 137 k-points) on 16 vCPUs (AMD EPYC), summing to 24 s.", "Together these used 44 vCPU-minutes."]}}